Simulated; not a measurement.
{"formula": "Ag2Nb4O11", "space_group": "Cc", "property": "surface energy and band edges", "of": {"face": "(2 0 1)", "terminations": ["Ag, with O at 0.34 Å beneath it as cut", "O, with Nb at 0.12 Å and 2 O at 0.29 Å beneath it as cut"]}, "method": {"name": "r²SCAN on a slab", "program": "dft"}, "notes": ["The slab's two sides differ, so its energy and stress are their means, and any pair of numbers is in the order of the terminations.", "The slab is bare and stoichiometric. A learned potential (PET-OMat) chose its cut.", "The remaining notes are on the crystal's structure and ground state.", "r²SCAN puts Cu's and Ag's filled d levels too high, so such a compound's gap is typically 0.8 to 1.5 eV too narrow, and can close."], "caution": "Some of these results are doubtful; see the notes after them.", "structure": {"cell": {"a": 11.048, "b": 6.106, "c": 12.822, "beta": 105.65}, "sites": [["Ag", "4a", 0, 0.2367, 0], ["Ag", "4a", 0.1588, 0.261, 0.4807], ["Nb", "4a", 0.0746, 0.3765, 0.7466], ["Nb", "4a", 0.2464, 0.0732, 0.2343], ["Nb", "4a", 0.3349, 0.2384, 0.9938], ["Nb", "4a", 0.3915, 0.4244, 0.7357], ["O", "4a", -0.0094, 0.3656, 0.5728], ["O", "4a", 0.0692, 0.019, 0.7362], ["O", "4a", 0.1474, 0.3645, 0.8943], ["O", "4a", 0.1831, 0.3617, 0.231], ["O", "4a", 0.2315, 0.087, 0.0744], ["O", "4a", 0.2259, 0.2558, 0.7044], ["O", "4a", 0.3022, 0.0071, 0.3871], ["O", "4a", 0.3385, 0.4896, 0.5774], ["O", "4a", 0.4087, 0.2452, 0.2587], ["O", "4a", 0.3999, 0.4142, 0.8885], ["O", "4a", 0.4534, 0.1353, 0.7358]], "relaxed_in": "r²SCAN", "starting_structure": "a measured one from the Crystallography Open Database", "slab": {"atoms": 170, "thickness_A": 22.3, "surface_cell": {"a": 6.11, "b": 15.57, "gamma": 101.3}}}, "values": {"mean_surface_energy_J_per_m2": null, "ionisation_energy_eV": null, "electron_affinity_eV": null}, "ground_state": {"method": "r²SCAN", "program": "dft", "energy_above_hull_meV_per_atom": 4, "magnetic_order": "none"}, "notes_on_the_results": {"notes": ["As cut, the slab has an electric field inside, from a polar cut or from charge that passes between its sides, and it wasn't relaxed. Another termination of this face needn't have one. Such a field tilts a slab's levels, and makes its energy depend on its thickness. So its figures are unreliable, and none is given as a value.", "The cut breaks 12.9 Nb–O (1.86 to 2.63 Å) and 6.4 Ag–O (2.51 to 2.76 Å) bonds per nm², besides 3.2 Ag–O (2.98 to 2.99 Å) contacts, for the two new faces together."], "on_the_method": {"known_error": "None applies, since it gives no value."}}, "run_times": {"this_property": ["The learned potential PET-OMat, first guess at the structure, which DFT may not use (34 atoms): 19 s on 4 vCPUs (AMD EPYC).", "The learned potential PET-OMat, screening and relaxations of candidate slabs, 7 runs: from 2.5 min (at most 128 atoms, 1 face) to 13 min (at most 128 atoms, 12 faces) on 16 vCPUs (AMD EPYC), summing to 34 min.", "r²SCAN single point, 29 runs: from 17 s (34 atoms, 40 k-points) to 14 min (170 atoms, 36 k-points, cell with vacuum) on 16 vCPUs (AMD EPYC), summing to 98 min.", "r²SCAN single point with band energies (34 atoms, 24 k-points, bands at 1 k-point): 27 s on 4 vCPUs (AMD EPYC).", "HSE06 single point with band energies (34 atoms, 24 k-points, bands at 3 k-points): 69 s on 16 vCPUs (AMD EPYC).", "Together these used 35 vCPU-hours.", "These runs were for 11 cuts of its faces together."]}}